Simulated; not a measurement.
{"film": "amorphous InGaZnO₄ of low density (4.75 g/cm³)", "defect": "one added H", "method": "Plane-wave PAW DFT in VASP 6.6.1, with the potentials In_d, Ga_d_GW, Zn, O and H, at 450 eV, in a periodic amorphous cell of about 72 metal atoms, made self-consistent at the one k-point (¼, ¼, ¼). Each run begins with a rough one in PBEsol, which in a charged cell gives a BRMIX warning, as it starts from neutral atoms. Every run is a single point at a structure that r²SCAN relaxed in our DFT code, in a cell that a learned potential had quenched. A defect's structure is a minimum from a search about one site. It needn't be the lowest there, nor its charge the stable one. The cell has one defect for about 100 O, and a uniform background cancels any charge. Its O are matched to the perfect film's by the least movement, which also names any vacant site, and a distance from the defect is from the nearest of that site and its H. r²SCAN and LAK are meta-GGAs, and HSE06 is a screened hybrid. A shift is a core electron's binding energy, as XPS sees it, less its element's mean in the perfect cell. An initial-state shift has no hole, and is that of the depth of r²SCAN's 1s level, for the metals too. A shift with the hole comes from the cost in total energy of taking an electron from one atom's O 1s, In 3d, Ga 2p or Zn 2p shell and out of the cell, while the valence electrons relax, without spin, and the atoms and the other core electrons are held. That cost less the 1s level's depth is set against its mean over eight O, or two atoms of that metal, drawn at random from the perfect cell, and the difference is added to the initial-state shift. A defect's cell is aligned with the perfect one on the levels of the half of the atoms that lie furthest from the defect. The atoms described are any hydroxyl's O, the nearest metal to any H on metal and, where electrons are trapped, the nearby metal or pair of metals whose spheres gain most s electrons in r²SCAN. Beside an H, those must also match the metals that hold the electrons in our DFT code. If that leaves no O or no metal, the most changed one is added, which is that within 4 Å whose 1s level the defect moves most, up or down. In, Ga and Zn count as bonded to O within 2.65, 2.35 and 2.5 Å, and to H within 2.45, 2.2 and 2.25, and H to O within 1.3.", "film's_making": "The film is modelled by 8 cubic, periodic and stoichiometric cells of 168 atoms, with no surface and no hydrogen of their own. A learned potential cooled each from a melt, at 10 K/ps from 1,900 to 700 K, in a swollen box that it then released, which left it less dense, with wider voids. r²SCAN relaxed the cells to zero pressure, though a cube keeps a shear stress of about 1 GPa, and aged them: it put a vacancy (neutral, and +2) or a proton at each O, or a hydride beside each metal atom, relaxed, undid that and relaxed again, and kept any form that was over 0.04 eV lower with no O–O or metal–metal bond. A wider search can still find lower ones. A sputtered or ALD film isn't made so, and its structure may differ.", "known_errors": "An initial-state shift can have the wrong sign beside a defect: in our first 450 or so defects, r²SCAN's hole added 0.4 to 1.0 eV at a hydroxyl, and took 0.3 to 1.0 eV from a metal with trapped electrons, 0.2 ± 0.1 from a hydride's metal and 0.1 ± 0.2 from an O beside a vacancy. Beside a charged defect that was alone, with no free carriers, the shifts would be roughly 0.2 eV higher for each positive charge and lower for each negative one, which can be 100% of them, and that isn't added. The few drawn atoms leave the zero of the shifts with a hole unsure by about 0.04 eV, or 8% of a shift of 0.5 eV. In five defects' cells, a cutoff of 600 eV or four k-points moved r²SCAN's shifts by at most 0.01 eV, or 2% of their mean size. Between gases, such shifts were within about 5% of those of PySCF with all electrons, though each metal had only two or three gases. No larger cell was tried, and no second code has repeated a film.", "lab_check": "Against hydroxyls' measured O 1s shifts in eight crystalline hydroxides and oxyhydroxides, r²SCAN's were 14% (0.16 eV) off on average, mostly too small, which passes our bar of 25%. LAK's and HSE06's were 12% off. In amorphous InGaZnO₄, ZnGa₂O₄ and ZnAl₂O₄, seven separations of O 1s from a metal's line, less the same in that metal's own oxide, were 92% (0.23 eV) off in r²SCAN, which misses that bar, though the sources themselves scatter by 0.1 to 0.3 eV. The shifts of metal–metal bonds in GaSe and InSe had the right sign and were 33% too small, but are too few for a test. No shift at a vacancy or a hydride was checked.", "series": "XPS shifts: added H atoms in amorphous InGaZnO₄ of low density (4.75 g/cm³)", "cell": {"name": "cell 6, site 152", "atoms_with_no_defect": "In24 Ga24 Zn24 O96", "side_Å": 13.84, "film's_density_g/cm³": 4.75}, "charge": "−1", "hydrogen_is": "H on metal", "atoms_within_4_Å_of_the_defect_or_described_below,_by_their_numbers_in_this_cell,_xyz_in_Å": "H 168: 0.00 0.00 0.00; Ga 33: 0.69 0.28 -1.35; O 152: 1.92 -1.12 -1.67; O 156: 1.35 1.93 -1.79; O 89: -0.24 0.11 -2.95; In 19: 1.41 -2.89 -0.73; O 126: 0.42 -3.33 1.08; O 76: 1.31 -1.29 3.07", "about_this_form": ["This form came from a search for H on metal, which usually isn't the lowest at this charge: in r²SCAN a hydroxyl beside a metal–metal bond is often lower."], "atoms": [{"line": "O 1s of atom 89", "is": "the most changed O within 4 Å", "neighbours_(and_how_many_O_each_metal_has)": "Ga at 1.86 Å (4 O), Ga at 1.86 Å (3 O), In at 2.11 Å (5 O)", "from_the_defect_Å": 2.97, "in_the_perfect_film": "Ga at 1.83 Å (4 O), Ga at 1.85 Å (4 O), In at 2.23 Å (5 O)", "moved_from_there_Å": 0.29, "initial-state_shift_in_r²SCAN_eV": -0.12, "of_which_the_change_from_the_perfect_film_eV": -0.54, "shift_with_the_hole_eV": {"r²SCAN": 0.14, "LAK": 0.15, "HSE06": 0.16}}, {"line": "Ga 2p of atom 33", "is": "the nearest metal to an H on metal", "neighbours": "O at 1.83, 1.86 and 1.89 Å; H at 1.54 Å; nearest metal Ga at 3.06 Å", "from_the_defect_Å": 1.54, "in_the_perfect_film": "O at 1.78, 1.83, 1.83 and 1.96 Å; nearest metal Ga at 2.73 Å", "moved_from_there_Å": 0.78, "initial-state_shift_in_r²SCAN_eV": -0.21, "of_which_the_change_from_the_perfect_film_eV": -0.45, "shift_with_the_hole_eV": {"r²SCAN": -0.16, "LAK": -0.19, "HSE06": -0.17}}], "other_atoms_within_4_Å": {"columns": "the atom (and its neighbours), its distance from the defect in Å, its initial-state shift in r²SCAN, and the change in that from the perfect film, in eV", "rows": ["O 152 (InGa2) 2.78 0.39 -0.10", "O 156 (In2Ga, was InGaZn) 2.96 -0.42 -0.42", "In 19 (5 O) 3.30 0.53 0.08", "O 126 (InGa2) 3.52 0.25 0.07", "O 76 (Ga2Zn) 3.58 -0.20 0.05"]}, "initial-state_shifts_in_r²SCAN_of_the_cell's_96_O": {"mean_change_from_the_perfect_film_of_the_5_within_4_Å_eV": -0.19, "greatest_eV": {"here": 1.04, "at_the_same_sites_in_the_perfect_film": 1.05}, "number_over_+0.8_eV": {"here": 3, "at_the_same_sites_in_the_perfect_film": 2}}, "rough_addition_to_the_shifts_beside_the_defect_if_it_were_alone,_with_no_background_or_free_carriers,_as_a_point_charge_in_the_film's_calculated_static_permittivity_eV": -0.3, "mean_seconds_for_one_hole_on_16_vCPUs,_with_the_last_two_starting_from_r²SCAN's_orbitals": {"the start in PBEsol": 306, "r²SCAN": 498, "LAK": 726, "HSE06": 2858}, "run_times": ["r²SCAN ground state, with core levels and field gradients, in VASP, 2 runs (168 to 169 atoms): 967 to 1,453 s each on 16 vCPUs (Intel Xeon).", "single points with a core hole in r²SCAN, then LAK, then HSE06, in VASP, 2 runs (169 atoms): 3,686 to 5,096 s each on 16 vCPUs (AMD EPYC, Intel Xeon).", "LAK ground state, with core levels and field gradients, in VASP (169 atoms): 1,045 s on 16 vCPUs (AMD EPYC).", "HSE06 ground state, with core levels and field gradients, in VASP (169 atoms): 3,522 s on 16 vCPUs (Intel Xeon)."]}